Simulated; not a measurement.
{"formula": "Ba2PtH6", "space_group": "Cmce", "property": "Seebeck coefficient against doping and temperature", "of": {"carriers": "holes"}, "method": {"name": "Boltzmann equation at a constant relaxation time, on r²SCAN's bands with spin–orbit coupling", "program": "The DFT code and BoltzTraP2 26.3.1", "known_error": "In our only tests with gaps over 1 eV in r²SCAN, on three oxides and TiCoSb, whose gaps reach 2.2 eV, it fell short of all 14 measured coefficients, typically by a third."}, "notes": ["BoltzTraP2 interpolated the bands from 585 k-points that symmetry leaves distinct, and misses further points near the edges by about 2 meV.", "Each mass is that of one parabolic band with as many holes and the same conductivity or Seebeck coefficient.", "While one sign of carrier conducts, the coefficient depends on how the relaxation time changes with energy, and not on its length. The second set of values has scattering in proportion to the density of states, which in doped crystals missed measurements by more, nearly always falling short, and sometimes had the wrong sign.", "The highest power factor is sought among the dopings of 10¹⁷ to 10²¹ per cm³ that give the coefficient the carriers' own sign, and leave the Fermi level within 0.5 eV of the gap.", "Doping only moves the Fermi level in the static crystal's bands, which is crude at 10²¹ per cm³. Phonon drag and polarons are left out, and whether the crystal can be so doped or so heated isn't calculated.", "The remaining notes are on the crystal's structure and ground state.", "The gap in r²SCAN is typically 20 to 30% too narrow, by our tests."], "caution": "Some of these results are doubtful; see the notes after them.", "structure": {"cell": {"a": 14.505, "b": 5.991, "c": 5.992}, "sites": [["Ba", "8d", 0.3584, 0, 0], ["Pt", "4a", 0, 0, 0], ["H", "8d", 0.114, 0, 0], ["H", "8e", 0.25, 0.2502, 0.25], ["H", "8f", 0, 0.1965, 0.1965]], "relaxed_in": "r²SCAN", "starting_structure": "a calculated one from the Materials Project"}, "values": {"net_doping_per_cm3": [1e+18, 1e+19, 1e+20, 1e+21], "seebeck_coefficient_microvolt_per_K": {"300 K": [738, 540, 340, 132], "600 K": [769, 570, 371, 165], "900 K": [785, 586, 387, 182]}, "seebeck_coefficient_with_scattering_by_density_of_states_microvolt_per_K": {"300 K": [774, 575, 376, 169], "600 K": [804, 605, 406, 198], "900 K": [815, 617, 418, 211]}, "seebeck_coefficient_by_axis_microvolt_per_K": {"a": {"300 K": [712, 514, 315, 111], "600 K": [747, 548, 349, 144], "900 K": [770, 573, 374, 173]}, "b": {"300 K": [737, 539, 339, 132], "600 K": [768, 570, 371, 165], "900 K": [784, 586, 387, 182]}, "c": {"300 K": [739, 540, 341, 133], "600 K": [769, 570, 371, 165], "900 K": [785, 586, 387, 182]}}, "conductivity_over_relaxation_time_1e18_per_ohm_m_s": {"300 K": [0.046, 0.46, 4.6, 44], "600 K": [0.043, 0.43, 4.3, 42], "900 K": [0.041, 0.41, 4.1, 40]}, "conductivity_over_relaxation_time_by_axis_1e18_per_ohm_m_s": {"a": {"300 K": [0.00033, 0.0033, 0.033, 0.28], "600 K": [0.00026, 0.0026, 0.026, 0.23], "900 K": [0.00023, 0.0023, 0.023, 0.21]}, "b": {"300 K": [0.068, 0.68, 6.8, 66], "600 K": [0.065, 0.65, 6.4, 63], "900 K": [0.062, 0.62, 6.1, 60]}, "c": {"300 K": [0.069, 0.69, 6.8, 67], "600 K": [0.065, 0.65, 6.5, 64], "900 K": [0.063, 0.63, 6.2, 61]}}, "fermi_level_below_the_valence_band_top_eV": {"300 K": [-0.17, -0.11, -0.05, 0.02], "600 K": [-0.38, -0.26, -0.14, 0.0], "900 K": [-0.59, -0.41, -0.23, -0.02]}, "conductivity_mass_in_electron_masses": {"300 K": [0.62, 0.62, 0.62, 0.63], "600 K": [0.65, 0.65, 0.65, 0.67], "900 K": [0.68, 0.68, 0.68, 0.7]}, "seebeck_mass_in_electron_masses": {"300 K": [6.6, 6.6, 6.5, 5.1], "600 K": [4.2, 4.2, 4.1, 3.5], "900 K": [3.2, 3.2, 3.1, 2.7]}, "highest_power_factor_over_relaxation_time_1e10_W_per_m_K2_s": {"300 K": 88, "600 K": 120, "900 K": 130}, "doping_at_that_power_factor_per_cm3": {"300 K": 6e+20, "600 K": 8e+20, "900 K": 9e+20}, "seebeck_coefficient_at_that_power_factor_microvolt_per_K": {"300 K": 186, "600 K": 190, "900 K": 189}, "gap_of_these_bands_eV": 2.02}, "ground_state": {"method": "r²SCAN", "program": "dft", "energy_above_hull_meV_per_atom": 0, "magnetic_order": "none"}, "notes_on_the_results": {"notes": ["The bands have a gap of 2.02 eV, against a gap of 2.10 eV without spin–orbit coupling.", "Within 0.3 eV of their top, the valence bands have maxima at a point near k = (0.07, 0.54, 0) (one valley). Here k is in the reciprocal axes of the conventional cell. Valleys with a barrier of under 15 meV between them count as one.", "The values without an axis are for grains of all orientations side by side. It can conduct under 5% as well along a as it does at best, so the coefficient there is of little use."]}, "run_times": {"this_property": ["r²SCAN+SOC single point with band energies, 4 runs (18 atoms, 36 k-points): from 14 s (bands at 37 k-points) to 41 s (bands at 132 k-points) on 16 vCPUs (Intel Xeon), summing to 2.1 min.", "BoltzTraP2, band interpolation and Boltzmann transport (18 atoms, 7 bands, 585 irreducible k-points): 12 s on 4 vCPUs (Intel Xeon).", "BoltzTraP2, band interpolation and search for valleys (18 atoms, 7 bands, 585 irreducible k-points): 11 s on 4 vCPUs (AMD EPYC).", "Together these used 35 vCPU-minutes."]}}